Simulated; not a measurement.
{"formula": "C14H10Cl2O2", "space_group": "P-1", "property": "refractive index and optical absorption", "method": {"name": "r²SCAN+rVV10 by independent particles, moved to HSE06's gap, without excitons, local fields, phonons or spin–orbit coupling", "program": "dft", "known_error": "In our tests on three crystals of molecules or rare-gas atoms the refractive index was 6 to 9% too high, partly because their relaxed cells are denser than the measured ones."}, "notes": ["Local fields, which are strong in a molecule or a molecular ion, would lower the index most along its bonds, and can halve the birefringence, though they hardly changed a carbonate's.", "The onsets rest on HSE06's gap, which is too narrow in such crystals, and leave out excitons, which lower a real edge and so take back much of that error, or reverse it. In our two tests, that gap lay 0.3 and 0.4 eV above the measured edge of absorption.", "Coordinates of k are in the reciprocal axes of the conventional cell.", "The remaining notes are on the crystal's structure and ground state.", "In a crystal of molecules, the gap in r²SCAN+rVV10 was typically 35 to 45% narrower than by G₀W₀ in our tests."], "values": {"refractive_index_at_long_wavelengths": 1.82, "electronic_permittivity": 3.31, "refractive_index_at_589_nm": 1.87, "refractive_index_at_589_nm_by_polarisation": {"at 37° from c": 1.62, "at 30° from b": 1.93, "at 26° from a": 2.02}, "birefringence_at_long_wavelengths": 0.354, "birefringence_at_589_nm": 0.393, "abbe_number": 23, "onset_of_direct_absorption_at_1_per_μm_eV": 4.51, "onset_above_band_gap_eV": 0.02, "onset_of_direct_absorption_at_10_per_μm_eV": 4.75, "direct_absorption_at_589_nm_per_μm": 0, "efficiency_of_an_ideal_solar_cell_0.5_μm_thick_by_direct_absorption_percent": 0.0}, "structure": {"cell": {"a": 7.103, "b": 7.721, "c": 10.701, "alpha": 94.88, "beta": 102.61, "gamma": 91.3}, "sites": [["C", "2i", 0.0094, 0.1669, 0.2084], ["C", "2i", 0.0359, 0.1044, 0.6901], ["C", "2i", 0.0246, 0.4704, 0.1655], ["C", "2i", 0.0234, 0.7989, 0.4145], ["C", "2i", 0.1078, 0.2998, 0.5389], ["C", "2i", 0.1008, 0.0037, 0.2558], ["C", "2i", 0.113, 0.3234, 0.2128], ["C", "2i", 0.1716, 0.5394, 0.8903], ["C", "2i", 0.1877, 0.8402, 0.8497], ["C", "2i", 0.2327, 0.1125, 0.7494], ["C", "2i", 0.2779, 0.6951, 0.899], ["C", "2i", 0.3018, 0.3053, 0.5993], ["C", "2i", 0.2926, 0.0147, 0.866], ["C", "2i", 0.365, 0.2123, 0.7052], ["H", "2i", 0.0569, 0.3718, 0.4565], ["H", "2i", 0.0388, 0.8623, 0.0908], ["H", "2i", 0.1102, 0.5899, 0.1713], ["H", "2i", 0.234, 0.0356, 0.3274], ["H", "2i", 0.2395, 0.425, 0.9285], ["H", "2i", 0.2362, 0.0457, 0.0407], ["H", "2i", 0.4035, 0.383, 0.5633], ["H", "2i", 0.4308, 0.7049, 0.9437], ["H", "2i", 0.4489, -0.0004, 0.887], ["H", "2i", 0.5167, 0.2163, 0.7529], ["O", "2i", 0.16, 0.9028, 0.1503], ["O", "2i", 0.2407, 0.1206, 0.9715], ["Cl", "2i", 0.2662, 0.7964, 0.4899], ["Cl", "2i", 0.361, 0.3381, 0.2758]], "relaxed_in": "r²SCAN+rVV10", "starting_structure": "a measured one from the Crystallography Open Database"}, "ground_state": {"method": "r²SCAN+rVV10", "program": "dft", "energy_above_hull_meV_per_atom": 224, "magnetic_order": "none"}, "notes_on_the_results": {"notes": ["Every transition is moved up by 0.79 eV, which makes the least direct gap 4.50 eV, as in HSE06. That is also its band gap, to within 0.02 eV.", "The transition across r²SCAN+rVV10's least direct gap, at a point near k = (−0.06, 0.26, 0.1), is weak: its Kane energy 2|p|²/m is 0.31 eV, as a mean over polarisations. The first transition at that point whose mean Kane energy is 1 eV or more lies 0.77 eV higher.", "Some polarisation reaches 1 per μm at 4.50 eV, and at 4.85 eV all of them do, a spread of 0.35 eV. The first polarisation lies at 7° from b and the last at 15° from a, 80° apart.", "Up to 12 eV, the mean ε₂, smoothed by 0.1 eV, has a peak of 5.5 at 6.0 eV.", "The remaining notes are on the crystal's structure and ground state.", "Its volume ends 6% smaller than in the measured structure from which it began. The calculation leaves out thermal and zero-point expansion."]}, "run_times": {"this_property": ["HSE06 single point with band energies (56 atoms, 12 k-points, bands at 9 k-points): 36 s on 16 vCPUs (AMD EPYC).", "r²SCAN+rVV10 single point with independent-particle optics (56 atoms, 32 k-points, 8-point k-mesh for the optics, 229 bands, k·p interpolation between the k-points): 35 s on 16 vCPUs (AMD EPYC).", "r²SCAN+rVV10 single point with independent-particle optics (56 atoms, 32 k-points, 1 k-point for the optics, 85 empty bands): 29 s on 16 vCPUs (AMD EPYC).", "Together these used 27 vCPU-minutes."]}}